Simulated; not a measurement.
{"series": "The Al–Ba system: Hall coefficients", "what_changes": "the structure, and the share of Ba where the formulas differ", "about": "These values are gathered from the members' own records, and the series may have further members that aren't given here. A pair of members is compared in the methods that have both. The methods disagree on it if two put it in opposite orders, each by more than any stated margin, and it's otherwise too close to tell if one is within that margin. Signs are counted likewise. A percentage is null where the mean size is within the margin. Agreement between methods doesn't show that they're right.", "quantities": [{"quantity": "the mean weak-field Hall coefficient at 295 K, for equal mean free paths, in 1e-10 m³/C", "methods_and_checks": ["Plane-wave PAW DFT, on perfect crystals at zero pressure, some of which may really be disordered, or stable only at another pressure or temperature. The main method is r²SCAN. Every method takes the main one's 0 K lattice. The transport is semiclassical, and the scattering isn't calculated: all states are assumed to have equal paths. The mean is a third of the Hall tensor's trace, and is negative for electrons. Our Hall coefficients missed their lab check, which was fixed beforehand for equal paths. In 15 nonmagnetic compounds at room temperature, two of them silicides and none an aluminide, the main method's differed from the measured ones by a median 59%, with one sign wrong, and 5 of 14 elements' signs were wrong too. For equal times the compounds' differed by 57%, with no sign wrong. With the phonons' own scattering they differed by 39%, with no sign wrong, in the 14 that gave a value. Most of the measurements are of films or were read off figures, and three doubtful ones were left out. Other studies of three of our worst misses, which we looked for only afterwards, differ from those used by up to tenfold and lie nearer to ours, so these figures may overstate our errors up to twofold."], "members": [{"member": "BaAl2 (Fd-3m)", "note": "In HSE06 the program warned of a possible lower state, with a gap or unpaired spins, though true metals can get that warning too. None was searched for. The mean Hall coefficient's sign depends on the scattering: r²SCAN's for equal paths is the opposite of that for equal times, and so may be wrong.", "r²SCAN": 4.09, "PBEsol": 3.99, "LAK": 4.11, "HSE06": 4.22, "r²SCAN with spin–orbit coupling": 4.11}, {"member": "Ba7Al13 (P-3m1)", "note": "For a field along at least one axis, the Hall coefficient's sign depends on the scattering. In r²SCAN its ρλ differs 3.2-fold between directions, so a polycrystal's Hall coefficient can lie far from this mean.", "r²SCAN": 6.28, "PBEsol": 9.31, "LAK": 3.85, "HSE06": 5.25, "r²SCAN with spin–orbit coupling": 5.88}, {"member": "Ba3Al5 (P6_3/mmc)", "note": "The mean Hall coefficient's sign depends on the scattering: r²SCAN's for equal paths is the opposite of that for equal times, and so may be wrong.", "r²SCAN": 3.52, "PBEsol": 5.26, "LAK": 4.6, "HSE06": 4.65, "r²SCAN with spin–orbit coupling": 3.43}, {"member": "Ba4Al5 (P6_3/mmc)"}]}, {"quantity": "the mean weak-field Hall coefficient at 295 K, for equal relaxation times, in 1e-10 m³/C", "methods_and_checks": ["Plane-wave PAW DFT, on perfect crystals at zero pressure, some of which may really be disordered, or stable only at another pressure or temperature. The main method is r²SCAN. Every method takes the main one's 0 K lattice. The transport is semiclassical, and the scattering isn't calculated: all states are assumed to have equal times. The mean is a third of the Hall tensor's trace, and is negative for electrons. Our Hall coefficients missed their lab check, which was fixed beforehand for equal paths. In 15 nonmagnetic compounds at room temperature, two of them silicides and none an aluminide, the main method's differed from the measured ones by a median 59%, with one sign wrong, and 5 of 14 elements' signs were wrong too. For equal times the compounds' differed by 57%, with no sign wrong. With the phonons' own scattering they differed by 39%, with no sign wrong, in the 14 that gave a value. Most of the measurements are of films or were read off figures, and three doubtful ones were left out. Other studies of three of our worst misses, which we looked for only afterwards, differ from those used by up to tenfold and lie nearer to ours, so these figures may overstate our errors up to twofold."], "members": [{"member": "BaAl2 (Fd-3m)", "note": "In HSE06 the program warned of a possible lower state, with a gap or unpaired spins, though true metals can get that warning too. None was searched for. The mean Hall coefficient's sign depends on the scattering: r²SCAN's for equal paths is the opposite of that for equal times, and so may be wrong.", "r²SCAN": -0.377, "PBEsol": -0.456, "LAK": -0.265, "HSE06": -0.163, "r²SCAN with spin–orbit coupling": -0.424}, {"member": "Ba7Al13 (P-3m1)", "note": "For a field along at least one axis, the Hall coefficient's sign depends on the scattering. In r²SCAN its ρλ differs 3.2-fold between directions, so a polycrystal's Hall coefficient can lie far from this mean.", "r²SCAN": 3.74, "PBEsol": 5.18, "LAK": 3.3, "HSE06": 3.65, "r²SCAN with spin–orbit coupling": 4.17}, {"member": "Ba3Al5 (P6_3/mmc)", "note": "The mean Hall coefficient's sign depends on the scattering: r²SCAN's for equal paths is the opposite of that for equal times, and so may be wrong.", "r²SCAN": -3.0, "PBEsol": -1.96, "LAK": -2.31, "HSE06": -2.53, "r²SCAN with spin–orbit coupling": -2.86}, {"member": "Ba4Al5 (P6_3/mmc)"}]}, {"quantity": "the transverse magnetoresistance at 295 K, in 10 T and for a path of 10 nm, in %", "methods_and_checks": ["Plane-wave PAW DFT, on perfect crystals at zero pressure, some of which may really be disordered, or stable only at another pressure or temperature. The main method is r²SCAN. Every method takes the main one's 0 K lattice. The transport is semiclassical, and the scattering isn't calculated: all states are assumed to have equal paths. It's a mean over three axes at right angles, and has no lab check."], "members": [{"member": "BaAl2 (Fd-3m)", "note": "In HSE06 the program warned of a possible lower state, with a gap or unpaired spins, though true metals can get that warning too. None was searched for.", "r²SCAN": 1.3, "PBEsol": 1.4, "LAK": 1.2, "HSE06": 1.2, "r²SCAN with spin–orbit coupling": 1.2}, {"member": "Ba7Al13 (P-3m1)", "r²SCAN": 2.1, "PBEsol": 2.9, "LAK": 1.8, "HSE06": 1.8, "r²SCAN with spin–orbit coupling": 2.1}, {"member": "Ba3Al5 (P6_3/mmc)", "r²SCAN": 3.1, "PBEsol": 3.0, "LAK": 2.8, "HSE06": 3.1, "r²SCAN with spin–orbit coupling": 3.3}, {"member": "Ba4Al5 (P6_3/mmc)"}]}]}